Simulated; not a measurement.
{"formula": "NbMnPd14", "space_group": "P4/mmm", "property": "Bader charges", "method": {"name": "r²SCAN, with Bader's analysis of the density", "program": "our DFT code", "known_error": "In our tests on over 100 crystals, our DFT code's and VASP's mean charges of an element differed by 0.01 e in the median, and by about 0.3 e at most, in perchlorates, where our DFT code's match a calculation with all the electrons."}, "notes": ["Sites are numbered by element in the order of the structure's list, and are given only where an element's atoms differ by 0.05 e or more.", "A Bader charge is not an oxidation state: in a salt it's usually smaller, and in an alloy it also counts how the atoms share the space.", "Our own script averages the atoms' charges, and gives any maximum of the density on a bond between two like atoms of a non-metal or metalloid to those atoms.", "Electrons between the atoms, as in an electride, count as an atom's unless the density has a maximum there.", "The remaining notes are on the crystal's structure and ground state.", "r²SCAN can give a metal moments that are too large, or that the real one lacks, and can choose the wrong order."], "caution": "The crystal's structure or ground state is in some doubt; see the notes after the results.", "structure": {"cell": {"a": 5.554, "c": 7.785}, "sites": [["Nb", "1a", 0, 0, 0], ["Mn", "1c", 0.5, 0.5, 0], ["Pd", "1b", 0, 0, 0.5], ["Pd", "1d", 0.5, 0.5, 0.5], ["Pd", "2e", 0, 0.5, 0.5], ["Pd", "2f", 0, 0.5, 0], ["Pd", "8r", 0.2486, 0.2486, 0.2443]], "relaxed_in": "r²SCAN", "starting_structure": "a calculated one from the Alexandria database"}, "values": {"mean_charges_e": {"Nb": 1.58, "Mn": 0.99, "Pd": -0.18}, "charges_of_unlike_sites_e": {"Pd1": -0.01, "Pd2": -0.07, "Pd3": -0.06, "Pd4": -0.33, "Pd5": -0.21}, "mean_basin_volumes_Å3": {"Nb": 12.3, "Mn": 10.7, "Pd": 15.5}}, "ground_state": {"method": "r²SCAN", "program": "our DFT code", "energy_above_hull_meV_per_atom": 29, "magnetic_order": "ferromagnetic", "kind_of_order_is_decided_in_this_method": false}, "notes_on_the_results": {"notes": ["The remaining notes are on the crystal's structure and ground state.", "The magnetic order is undecided, since the lowest states are too close to rank with confidence."]}, "run_times": {"this_property": ["Our DFT code, r²SCAN single point with Bader charges (16 atoms, 864 k-points, spin-polarised): 70 s on 16 vCPUs (AMD EPYC)."]}}